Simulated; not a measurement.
{"formula": "MoNi3Zn2", "space_group": "P4/mmm", "property": "relaxed structure and formation energy", "method": {"name": "r²SCAN", "program": "dft", "known_error": "On alloys and other crystals with few anions or none in our tests, it missed measured formation enthalpies by 0.05 eV per atom and volumes by 1.5% on average. Its competing phases and elements may have used any of our builds. Put on one zero, their energies agreed within 0.13 meV per atom in nine of ten, but about one magnetic run in fifty ended in another state."}, "notes": ["A learned potential took the relaxation's first steps, and DFT finished it. No distortion of lower symmetry was looked for, except any that an order of spins or orbitals brings, so the crystal may be unstable against one.", "The hull is built from a list of measured and predicted phases of these elements, in the same method. Most of those were relaxed by a learned potential and then loosely by DFT, which in a few left the potential's cell as it was.", "In our tests the cohesive energies of 22 transition metals missed by 0.4 eV per atom on average, and a compound carries its elements' errors in proportion.", "The states at the Fermi level are averaged over about 0.1 eV.", "A label such as Ni1 counts that element's sites, in the structure's order.", "The formation energy is relative to bcc Mo, ferromagnetic fcc Ni and hcp Zn.", "Our list of phases has no other structure of this formula, so none was compared."], "structure": {"cell": {"a": 2.652, "c": 10.235}, "sites": [["Mo", "1a", 0, 0, 0], ["Ni", "1d", 0.5, 0.5, 0.5], ["Ni", "2h", 0.5, 0.5, 0.1782], ["Zn", "2g", 0, 0, 0.3404]], "relaxed_in": "r²SCAN", "before_relaxation": {"source": "a calculated one from the Alexandria database", "space_group": "P4/mmm", "cell": {"a": 2.682, "c": 10.416}, "sites": [["Mo", "1a", 0, 0, 0], ["Ni", "1d", 0.5, 0.5, 0.5], ["Ni", "2h", 0.5, 0.5, 0.1767], ["Zn", "2g", 0, 0, 0.3398]]}}, "values": {"formation_energy_eV_per_atom": -0.164, "energy_above_hull_meV_per_atom": 17, "cohesive_energy_eV_per_atom": 3.92, "band_gap_eV": 0.0, "states_at_fermi_level_per_eV_per_atom": 0.54, "unenhanced_sommerfeld_coefficient_mJ_per_K2_per_mol_of_atoms": 1.28, "density_g_per_cm3": 9.29, "volume_Å3_per_atom": 12.0, "magnetic_order": "none", "dimensions_of_bonding": 3, "is_polar": false, "nearest_neighbours_Å": {"Ni–Zn": 2.49, "Mo–Ni": 2.62}, "neighbours": {"Mo": "8 Ni at 2.62 Å and 4 Mo at 2.65 Å [cuboctahedron]", "Ni1": "8 Zn at 2.49 Å and 4 Ni at 2.65 Å [cuboctahedron]", "Ni2": "4 Zn at 2.50 Å, 4 Mo at 2.62 Å and 4 Ni at 2.65 Å [cuboctahedron]", "Zn": "8 Ni (4 at 2.49 and 4 at 2.50 Å) and 4 Zn at 2.65 Å [cuboctahedron]"}, "shortest_distances_of_other_pairs_Å": {"Mo–Zn": 3.48}, "lowest_mixture_of_other_formulas": [{"formula": "NiZn", "space_group": "P4/mmm", "share_of_atoms": 0.667, "formation_energy_eV_per_atom": -0.254, "structure_is_from": "the Materials Project"}, {"formula": "MoNi3", "space_group": "Pmmn", "share_of_atoms": 0.222, "formation_energy_eV_per_atom": -0.054, "structure_is_from": "the Materials Project"}, {"formula": "Mo", "share_of_atoms": 0.111}], "energy_above_that_mixture_meV_per_atom": 17}, "notes_on_the_results": {"notes": ["No lower state came from starting with parallel or opposed spins. The first, coarse run had moments, which died in the relaxation."]}, "run_times": {"relaxation_and_ground_state": ["The learned potential PET-OMat, first guess at the structure, which DFT may not use (6 atoms): 14 s on 4 vCPUs (AMD EPYC).", "r²SCAN single point, 12 runs: from 7 s (6 atoms, 484 k-points, light settings) to 28 s (12 atoms, 256 k-points, spin-polarised, light settings) on 4 vCPUs (AMD EPYC), summing to 2.9 min.", "r²SCAN relaxation, 3 runs (6 atoms): from 11 s (1,176 k-points, 5 steps) to 12 s (512 k-points, spin-polarised, 6 steps) on 16 vCPUs (AMD EPYC), summing to 35 s.", "r²SCAN single point with band energies (6 atoms, 676 k-points, bands at 291 k-points): 15 s on 4 vCPUs (AMD EPYC).", "Together these used 23 vCPU-minutes."]}}